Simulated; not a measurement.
{"formula": "SrIrGa2", "space_group": "Cmcm", "property": "orbital make-up of the electronic states", "method": {"name": "r²SCAN, with Löwdin's projections of the states", "program": "our DFT code", "known_error": "In our tests on 61 crystals, our DFT code and VASP agreed within 0.05 eV on a centre and 1 point on a share nine times in ten, but another choice of orbitals often changes a share by 10 to 60% of itself, and typically moves a centre by 0.1 eV, or by 0.3 for an early metal's d and 0.7 for a metal's p."}, "notes": ["Our DFT code projects the states on free atoms' orbitals, made orthogonal by Löwdin's method, and our own script averages over energy, so counts and shares are approximate.", "A shell's centre is the mean energy of the middle 80% of its filled states, over all its element's atoms, and its marks are the means around their 10% and 90% points. Its count includes its share of the bonds, so a formally empty shell has one too.", "Energies are from the Fermi level, and states are counted down to −12 eV, or −17 for Ga 4s and Ga 4p. A shell may have gaps between its marks, so its centre is a mean and needn't be a level. Weight in a distant band can pull a mark far out, and the centre too.", "Densities of states are of both spins, and are converged to about 5%, except beside narrow peaks and in dips. Those at the Fermi level are averaged over about 0.1 eV, so beside a steep edge they take in its tail.", "The rest of the states lies in shells that aren't named, such as most elements' outer s, or in no orbital, as between the atoms. Most metals' empty p shells aren't projected on, so their neighbours' counts and shares take in part of that weight.", "The empty d shell of Sr is projected on for the shares, and not for the counts.", "The d shell of Sr is wide enough to take in part of the neighbours' states, so its weight at the Fermi level can be too high.", "These states are calculated without spin–orbit coupling, which would split Ir 5d."], "structure": {"cell": {"a": 4.164, "b": 11.314, "c": 7.286}, "sites": [["Sr", "4c", 0, 0.0551, 0.25], ["Ir", "4c", 0, 0.7836, 0.25], ["Ga", "8f", 0, 0.3257, 0.0575]], "relaxed_in": "r²SCAN", "starting_structure": "a calculated one from the Alexandria database"}, "values": {"filled_shells": {"Ir 5d": {"electrons_per_atom": 8.2, "centre_eV": -2.6, "lower_mark_eV": -4.6, "upper_mark_eV": -1.1}, "Ga 4s": {"electrons_per_atom": 1.2, "centre_eV": -6.51, "lower_mark_eV": -9.2, "upper_mark_eV": -2.0}, "Ga 4p": {"electrons_per_atom": 2.3, "centre_eV": -2.99, "lower_mark_eV": -7.1, "upper_mark_eV": -0.4}}, "states_at_the_fermi_level_per_eV_per_atom": 0.48, "mean_states_per_eV_per_atom_in_ranges_from_the_fermi_level": {"−1.5 to 0 eV": 0.52, "−0.3 to 0 eV": 0.44, "0 to 0.3 eV": 0.47, "0 to 1.5 eV": 0.4}, "shares_at_the_fermi_level_percent": {"Ga 4p": 43, "Ir 5d": 26, "Sr 4d": 19, "Ga 4s": 6, "the rest": 7}, "states_at_the_fermi_level_per_eV_per_atom_of_its_element": {"Sr 4d": 0.36, "Ir 5d": 0.49, "Ga 4s": 0.057, "Ga 4p": 0.41}}, "ground_state": {"method": "r²SCAN", "program": "our DFT code", "energy_above_hull_meV_per_atom": 28, "magnetic_order": "none"}, "notes_on_the_results": {"notes": ["Within 1.5 eV of the Fermi level the density of states, per eV and atom and averaged over about 0.1 eV, is highest (0.69) at −0.75 eV. It stays above half of that from −1.38 to +0.97 eV. Within 1.5 eV of the Fermi level it is lowest (0.32) at −1.45 eV."]}, "run_times": {"this_property": ["Our DFT code, r²SCAN single point with density of states, 2 runs (8 atoms, 405 k-points, 2,601-point k-mesh for the density of states): 26 to 27 s each on 16 vCPUs (AMD EPYC).", "Of these, the runs added for the analysis of the shells (methods run: r²SCAN) used 6.9 vCPU-minutes.", "Of these, the runs added for the analysis of the Fermi level (methods run: r²SCAN) used 7.2 vCPU-minutes.", "A calculation may also rest on runs that weren't added for it."]}}